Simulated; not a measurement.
{"formula": "Zr2Co5AlB2", "space_group": "P4/mbm", "property": "Bader charges", "method": {"name": "r²SCAN, with Bader's analysis of the density", "program": "our DFT code", "known_error": "In our tests on over 100 crystals, our DFT code's and VASP's mean charges of an element differed by 0.01 e in the median, and by about 0.3 e at most, in perchlorates, where our DFT code's match a calculation with all the electrons."}, "notes": ["Sites are numbered by element in the order of the structure's list, and are given only where an element's atoms differ by 0.05 e or more.", "A Bader charge is not an oxidation state: in a salt it's usually smaller, and in an alloy it also counts how the atoms share the space.", "Our own script averages the atoms' charges, and gives any maximum of the density on a bond between two like atoms of a non-metal or metalloid to those atoms.", "Electrons between the atoms, as in an electride, count as an atom's unless the density has a maximum there.", "The remaining notes are on the crystal's structure and ground state.", "r²SCAN puts the magnetic metals Cr, Fe and Co too low in energy beside many of their compounds, so one that has been made can seem unstable, most of all where that element is among its competing phases.", "r²SCAN can give a metal moments that are too large, or that the real one lacks, and can choose the wrong order."], "structure": {"cell": {"a": 8.752, "c": 3}, "sites": [["Zr", "4g", 0.1773, 0.6773, 0], ["Co", "2c", 0, 0.5, 0.5], ["Co", "8j", 0.068, 0.2241, 0.5], ["Al", "2a", 0, 0, 0], ["B", "4g", 0.3819, 0.8819, 0]], "relaxed_in": "r²SCAN", "starting_structure": "a calculated one from the Alexandria database"}, "values": {"mean_charges_e": {"Zr": 1.61, "Co": -0.71, "Al": 1.57, "B": -0.62}, "charges_of_unlike_sites_e": {"Co1": -0.34, "Co2": -0.8}, "mean_basin_volumes_Å3": {"Zr": 12.1, "Co": 13.3, "Al": 7.4, "B": 8.3}}, "ground_state": {"method": "r²SCAN", "program": "our DFT code", "energy_above_hull_meV_per_atom": 22, "magnetic_order": "ferromagnetic"}, "run_times": {"this_property": ["Our DFT code, r²SCAN single point with Bader charges (20 atoms, 384 k-points, spin-polarised): 79 s on 16 vCPUs (AMD EPYC)."]}}